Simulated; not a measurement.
{"formula": "SrRhBi", "space_group": "Pnma", "property": "plasma frequency and Fermi velocity", "method": {"name": "r²SCAN+rVV10", "program": "The DFT code and BoltzTraP2 26.3.1", "known_error": "In our tests on 28 metals, its plasma frequencies missed the measured ones by 13% in the median and were mostly too high, most of all in the magnets Fe and FeSn, at 1.7 and 2.6 times the measured."}, "notes": ["BoltzTraP2 interpolated the bands from 2142 irreducible k-points. The sums over the Fermi surface are at 300 K, without spin–orbit coupling. The plasma frequency is Drude's, unscreened. All electrons are taken to have one mean free path λ, which isn't calculated. Correlations that make electrons heavier are left out."], "structure": {"cell": {"a": 7.748, "b": 4.807, "c": 7.975}, "sites": [["Sr", "4c", 0.0178, 0.25, 0.1911], ["Rh", "4c", 0.3112, 0.25, 0.9091], ["Bi", "4c", 0.1789, 0.25, 0.586]], "relaxed_in": "r²SCAN+rVV10", "starting_structure": "a calculated one from the Alexandria database"}, "values": {"plasma_frequency_eV": 3.2, "rms_fermi_velocity_1e5_m_per_s": 4.16, "resistivity_times_mean_free_path_1e-16_ohm_m2": 20.8, "lowest_plasma_frequency_eV": 2.75, "highest_plasma_frequency_eV": 3.7, "resistivity_times_mean_free_path_along_best_axis_1e-16_ohm_m2": 16.4, "resistivity_times_mean_free_path_along_worst_axis_1e-16_ohm_m2": 26.3}, "ground_state": {"method": "r²SCAN+rVV10", "program": "dft", "energy_above_hull_meV_per_atom": 72, "magnetic_order": "none"}, "notes_on_the_results": {"notes": ["The plasma frequency is 3.70 eV along b, 3.07 along c and 2.75 along a, with a root mean square of 3.20. On their own k-mesh, these sums have 0.56 states per eV and atom at the Fermi level.", "The resistivity times λ is 16.4 × 10⁻¹⁶ Ω m² along b, 22.1 along c and 26.3 along a, with a harmonic mean of 20.8.", "The remaining notes are on the crystal's structure and ground state.", "Another structure of this formula, one from Alexandria in space group P2_1/c, lies 9 meV per atom below the crystal."]}, "run_times": {"this_property": ["r²SCAN+rVV10 single point with band energies, 10 runs (12 atoms, 160 k-points): from 8 s (bands at 54 k-points) to 63 s (bands at 1,071 k-points) on 16 vCPUs, summing to 4.2 min.", "BoltzTraP2, band interpolation and Boltzmann transport, 5 runs (12 atoms): from 3 s (8 bands, 54 irreducible k-points) to 25 s (10 bands, 2,142 irreducible k-points) on 4 vCPUs (Intel Xeon), summing to 39 s.", "Together these used 70 vCPU-minutes."]}}